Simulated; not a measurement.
{"material": "amorphous Hf₅₁Al₂₅La₂₄ oxide", "family": "amorphous high-κ oxides", "design": {"base": "Hf", "second": "La", "second_percent": 24, "third": "Al", "third_percent": 25, "fourth": null, "fourth_percent": 0, "nitrogen": 0}, "nominal_atomic_percent": {"Al": 9.07, "Hf": 18.51, "La": 8.71, "O": 63.7}, "method": "One cell of this glass, which learned potentials quenched from the melt and DFT then relaxed. One cell's values scatter about the glass's. Springs kept the hot anions from pairing. So fast a quench leaves more disorder than a real glass has, and the composition may really crystallise or unmix. VASP then calculated the cells in r²SCAN+rVV10 at one k-point, without spin. A cell counts as relaxed if no force is over 0.15 eV/Å. A learned potential proposes how the ions follow a strain or a field, and directions in which it slides are pinned. That can leave one cell's modulus a fifth too high. The moduli are Voigt's averages, an upper bound. Neighbours are counted within 1.32 times the cation's usual distance to its three nearest anions, and their means are over the cations. The mean bond length averages each kind of bond's median. The formation energy is from the elements' crystals and molecules, whose runs had their own cutoff and k-meshes, with no correction. The electrons' responses are plain r²SCAN's. The spectrum is of independent electrons on a finer mesh, with the empty bands raised by HSE06's shift. Tauc's line is fitted where α is 30,000 to 200,000 per cm, and no gap is given where it ends well below the cells' lowest transitions. The index is at 633 nm, from ε∞ in a finite field, with that spectrum's dispersion.", "check_against_measurements": {"summary": "Against measurements on dense films and bulk glasses of oxides and oxynitrides, this method's mean error, and its root-mean-square error in a change, were: density 1% low and 5% (45 cases); Young's modulus 18% low and 21% (29 cases); index 1% high and 3% (34 cases); dielectric constant κ 3% low and 37% (76 cases); Tauc gap 13% low and 23% (31 cases, and 1 with no value). Over amorphous materials of all sorts, they were 1% high and 2% for 50 bond lengths, and 1% high and 13% for 53 coordination numbers. No formation energy or thermal conductivity was compared.", "properties": {"density": {"bar": "met", "least_change_taken_as_resolved": "12%"}, "Young's modulus": {"bar": "missed, with an error in a change of 21% (23% among films), against a bar of 11% and 64% for predicting no change", "least_change_taken_as_resolved": "26%"}, "refractive index": {"bar": "missed, with an error in a change of 4.1% among films, against a bar of 3.5% and 19% for predicting no change", "least_change_taken_as_resolved": "7%"}, "dielectric constant κ": {"bar": "missed, with an error in a change of 37% (45% among films), against a bar of 15% and 90% for predicting no change", "least_change_taken_as_resolved": "57%"}, "Tauc gap": {"bar": "missed, with an error in a change of 23%, against a bar of 9% and 39% for predicting no change", "least_change_taken_as_resolved": "26%"}, "mean bond length": {"bar": "missed, with an error in a change of 2.7% among films, against a bar of 2% and 22% for predicting no change", "least_change_taken_as_resolved": "4%"}, "mean coordination number": {"bar": "missed, with an error in a change of 13% (15% among films), against a bar of 10% and 69% for predicting no change", "least_change_taken_as_resolved": "17%"}}}, "atoms_in_the_cell": {"Al": 9, "Hf": 19, "La": 9, "O": 65}, "density_g_per_cm3": 7.443, "youngs_modulus_gpa": 104.081, "mean_coordination": 6.216, "mean_bond_length_angstrom": 2.174, "formation_energy_ev_per_atom": -3.643, "static_dielectric_constant": 20.163, "refractive_index": 2.004, "tauc_gap_ev": 5.566, "bulk_modulus_gpa": 92.595, "shear_modulus_gpa": 39.645, "electronic_dielectric_constant": 3.913, "hse06_gap_between_levels_at_gamma_ev": 5.101, "failures": [], "structure_from_the_learned_potential": {"cubic_cell_side_angstrom": 10.989, "positions_angstrom": {"Al": [[2.053, 2.53, 10.57], [10.108, 2.674, 10.551], [10.02, 9.322, 5.418], [5.173, 2.862, 2.687], [1.813, 4.992, 4.377], [7.455, 10.423, 7.203], [6.403, 5.206, 7.526], [4.537, 0.019, 3.485], [7.693, 4.417, 4.779]], "Hf": [[7.74, 7.43, 5.405], [1.867, 7.518, 7.798], [1.911, 1.848, 3.04], [3.159, 10.905, 0.702], [7.541, 9.996, 3.638], [1.77, 10.399, 5.702], [8.578, 2.744, 7.98], [4.921, 5.621, 4.304], [2.77, 4.886, 1.269], [10.592, 5.194, 6.162], [8.063, 2.62, 2.411], [0.89, 5.041, 9.389], [3.078, 3.859, 7.202], [8.295, 5.122, 10.443], [4.113, 0.383, 8.559], [3.915, 7.913, 10.343], [0.593, 7.966, 0.004], [5.442, 3.381, 10.081], [5.948, 6.489, 1.394]], "La": [[2.246, 8.16, 3.161], [5.659, 1.981, 5.863], [9.077, 7.989, 8.61], [6.687, 10.38, 10.85], [9.819, 6.478, 2.569], [0.363, 0.065, 8.974], [10.099, 1.541, 5.048], [4.781, 8.69, 6.263], [10.434, 10.614, 1.876]], "O": [[8.997, 3.379, 0.768], [4.776, 10.572, 1.805], [6.526, 3.208, 3.872], [4.096, 1.755, 3.568], [6.361, 8.577, 4.439], [8.554, 0.896, 3.174], [8.537, 10.366, 5.473], [10.564, 9.738, 10.762], [1.453, 4.131, 5.872], [1.589, 6.396, 1.759], [5.856, 8.013, 0.086], [4.392, 9.969, 10.117], [1.668, 3.241, 8.793], [5.468, 1.401, 9.767], [1.93, 10.789, 2.311], [4.272, 4.052, 5.537], [3.858, 1.996, 7.391], [10.2, 6.503, 10.526], [1.954, 6.751, 10.003], [5.027, 4.372, 8.3], [2.584, 0.864, 9.893], [8.937, 8.327, 3.947], [5.608, 10.717, 7.254], [2.435, 5.577, 7.911], [6.069, 0.223, 4.276], [7.615, 6.006, 8.674], [9.635, 7.926, 6.384], [2.075, 8.296, 5.997], [7.923, 9.846, 1.688], [8.047, 10.067, 8.867], [2.024, 3.913, 3.025], [9.963, 3.327, 6.638], [4.106, 6.231, 0.463], [10.956, 1.767, 2.903], [3.57, 3.683, 10.65], [2.481, 8.894, 0.497], [6.363, 4.813, 0.219], [8.028, 6.393, 1.082], [8.726, 5.636, 5.623], [2.612, 10.443, 7.53], [1.608, 1.276, 4.989], [0.43, 1.628, 10.966], [0.295, 5.921, 4.4], [0.006, 8.321, 1.932], [4.781, 7.139, 2.913], [0.031, 6.173, 7.811], [9.45, 1.552, 9.308], [6.275, 2.305, 1.441], [10.889, 10.585, 6.612], [0.572, 8.62, 8.842], [0.355, 9.684, 4.291], [7.391, 3.515, 9.344], [4.576, 4.51, 2.505], [2.844, 1.927, 1.204], [6.991, 5.826, 3.823], [7.769, 1.251, 6.991], [7.148, 8.576, 6.98], [1.16, 4.122, 0.217], [5.879, 6.329, 6.176], [3.801, 7.913, 8.343], [7.147, 3.876, 6.498], [3.522, 10.012, 4.528], [3.018, 6.24, 4.506], [9.957, 4.1, 9.438], [9.017, 3.669, 3.852]]}}, "structure_relaxed_by_dft": {"cubic_cell_side_angstrom": 10.974, "positions_angstrom": {"Al": [[2.055, 2.51, 10.542], [10.143, 2.689, 10.54], [9.992, 9.326, 5.448], [5.193, 2.839, 2.672], [1.822, 4.97, 4.375], [7.456, 10.422, 7.214], [6.394, 5.203, 7.499], [4.522, 0.022, 3.495], [7.682, 4.433, 4.723]], "Hf": [[7.702, 7.459, 5.433], [1.86, 7.501, 7.786], [1.914, 1.845, 3.029], [3.159, 10.885, 0.701], [7.519, 10.008, 3.658], [1.761, 10.395, 5.705], [8.594, 2.763, 7.972], [4.898, 5.623, 4.277], [2.777, 4.855, 1.24], [10.57, 5.234, 6.12], [8.093, 2.598, 2.405], [0.896, 5.025, 9.355], [3.055, 3.834, 7.174], [8.296, 5.1, 10.431], [4.107, 0.375, 8.549], [3.908, 7.891, 10.337], [0.604, 7.892, 0.064], [5.442, 3.38, 10.049], [5.935, 6.455, 1.397]], "La": [[2.207, 8.11, 3.197], [5.672, 2.003, 5.874], [9.074, 7.981, 8.645], [6.661, 10.378, 10.854], [9.701, 6.444, 2.649], [0.344, 0.023, 9.018], [10.116, 1.548, 5.068], [4.762, 8.694, 6.272], [10.427, 10.558, 1.922]], "O": [[8.993, 3.382, 0.745], [4.771, 10.554, 1.817], [6.556, 3.189, 3.849], [4.091, 1.755, 3.558], [6.324, 8.574, 4.445], [8.564, 0.89, 3.25], [8.486, 10.327, 5.529], [10.538, 9.663, 10.798], [1.422, 4.132, 5.863], [1.613, 6.404, 1.657], [5.847, 8.01, 0.101], [4.375, 9.951, 10.11], [1.656, 3.206, 8.764], [5.454, 1.397, 9.764], [1.936, 10.788, 2.319], [4.244, 4.046, 5.501], [3.859, 1.984, 7.376], [10.185, 6.454, 10.503], [1.965, 6.732, 9.97], [5.023, 4.347, 8.256], [2.584, 0.856, 9.872], [8.908, 8.364, 3.961], [5.615, 10.718, 7.257], [2.441, 5.558, 7.886], [6.043, 0.231, 4.31], [7.61, 5.988, 8.642], [9.62, 7.908, 6.395], [2.029, 8.286, 5.973], [7.922, 9.901, 1.7], [8.073, 10.07, 8.871], [2.041, 3.916, 3.009], [9.929, 3.379, 6.593], [4.122, 6.189, 0.43], [10.938, 1.795, 2.895], [3.554, 3.683, 10.595], [2.473, 8.88, 0.502], [6.367, 4.787, 0.22], [8.013, 6.389, 1.063], [8.725, 5.679, 5.499], [2.633, 10.4, 7.511], [1.606, 1.294, 4.99], [0.447, 1.597, 10.966], [0.327, 5.935, 4.358], [10.97, 8.251, 1.99], [4.704, 7.13, 2.884], [0.043, 6.164, 7.79], [9.476, 1.568, 9.291], [6.308, 2.264, 1.437], [10.866, 10.587, 6.632], [0.572, 8.581, 8.858], [0.303, 9.745, 4.298], [7.375, 3.509, 9.315], [4.6, 4.491, 2.479], [2.864, 1.934, 1.191], [6.954, 5.828, 3.74], [7.775, 1.268, 6.99], [7.11, 8.564, 7.022], [1.141, 4.083, 0.198], [5.881, 6.328, 6.144], [3.795, 7.898, 8.331], [7.163, 3.912, 6.454], [3.497, 10.009, 4.534], [3.005, 6.23, 4.526], [9.948, 4.091, 9.397], [9.024, 3.728, 3.785]]}}, "run_times": ["melt and quench on the learned potential PET-MAD-S 1.6 (with VASP's single points, to correct its pressure), 6 runs (99 to 102 atoms): 6,056 to 7,085 s each on 4 vCPUs (AMD EPYC).", "r²SCAN+rVV10 relaxation in VASP, 6 runs (99 to 102 atoms): 308 to 1,067 s each on 16 vCPUs (AMD EPYC, Intel Xeon).", "r²SCAN response to a field in VASP, 4 runs (99 to 102 atoms): 1,040 to 2,103 s each on 16 vCPUs (AMD EPYC, Intel Xeon).", "r²SCAN+rVV10 force constants in VASP, 4 runs (99 to 102 atoms): 855 to 1,553 s each on 16 vCPUs (AMD EPYC, Intel Xeon).", "r²SCAN+rVV10 elastic constants in VASP, 6 runs (99 to 102 atoms): 1,196 to 1,756 s each on 16 vCPUs (AMD EPYC, Intel Xeon).", "HSE06 levels in VASP, 4 runs (99 to 102 atoms): 230 to 420 s each on 16 vCPUs (AMD EPYC, Intel Xeon).", "r²SCAN optical spectrum in VASP, 4 runs (99 to 102 atoms): 749 to 1,238 s each on 16 vCPUs (AMD EPYC, Intel Xeon)."]}